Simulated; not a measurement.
{"formula": "Li3YPu2S6", "space_group": "C2/m", "property": "Bader charges", "method": {"name": "r²SCAN, with Bader's analysis of the density", "program": "our DFT code", "known_error": "In our tests on over 100 crystals, our DFT code's and VASP's mean charges of an element differed by 0.01 e in the median, and by about 0.3 e at most, in perchlorates, where our DFT code's match a calculation with all the electrons."}, "notes": ["A Bader charge is not an oxidation state: in a salt it's usually smaller, and in an alloy it also counts how the atoms share the space.", "Our own script averages the atoms' charges, and gives any maximum of the density on a bond between two like atoms of a non-metal or metalloid to those atoms.", "The values leave out spin–orbit coupling.", "The remaining notes are on the crystal's structure and ground state.", "A partly filled 5f shell has several states in r²SCAN, and a calculation can end in one that is up to 0.1 eV per atom above the lowest, with another gap and another ranking of the magnetic orders.", "r²SCAN puts the filled 5f levels of plutonium too high and the empty ones too low, so the real gap may be much wider than r²SCAN's.", "With spin–orbit coupling a gap in r²SCAN is usually too narrow, so it needn't be nearer the real one than the gap without.", "r²SCAN can choose the wrong magnetic order, or give one to a crystal that really has none."], "caution": "The crystal's structure or ground state is in some doubt; see the notes after the results.", "values": {"mean_charges_e": {"Li": 0.91, "Y": 2.01, "Pu": 1.81, "S": -1.39}, "mean_basin_volumes_Å3": {"Li": 4.0, "Y": 14.3, "Pu": 20.0, "S": 31.3}}, "structure": {"cell": {"a": 6.905, "b": 11.956, "c": 6.574, "beta": 110.46}, "sites": [["Li", "2a", 0, 0, 0], ["Li", "4g", 0, 0.3379, 0], ["Y", "2d", 0, 0.5, 0.5], ["Pu", "4h", 0, 0.1671, 0.5], ["S", "4i", 0.2556, 0, 0.7508], ["S", "8j", 0.2521, 0.1638, 0.2482]], "relaxed_in": "r²SCAN", "starting_structure": "a calculated one from the Alexandria database"}, "ground_state": {"method": "r²SCAN", "program": "our DFT code", "energy_above_hull_meV_per_atom": 9, "magnetic_order": "antiferromagnetic"}, "notes_on_the_results": {"notes": ["The remaining notes are on the crystal's structure and ground state.", "The ground state's moments on plutonium are the spins alone, without the orbital moments that spin–orbit coupling brings. The real moments on plutonium, and their order, may be quite different, or they may vanish.", "In its magnetic order, a distortion shifts atoms by up to 0.01 Å, which is averaged out in the structure that is given.", "The ground state's band edges weren't searched for again with spin–orbit coupling, so its gap with that may be too wide."]}, "run_times": {"this_property": ["Our DFT code, r²SCAN single point with Bader charges (48 atoms, 48 k-points, spin-polarised): 19 min on 16 vCPUs (Intel Xeon)."]}}